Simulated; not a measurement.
{"formula": "SrYMnSe4", "space_group": "P2_1/m", "property": "refractive index and optical absorption", "method": {"name": "r²SCAN+rVV10 by independent particles, moved to HSE06's gap, without excitons, local fields, phonons or spin–orbit coupling", "program": "dft", "known_error": "We have no test on magnets, and in our tests on 54 other crystals with direct gaps over 1.2 eV, it missed the refractive index measured below the gap by 3% on average."}, "notes": ["In a magnet one shift for all transitions is crude, and those within an ion's own shell, which colour many such crystals, are missing. Its magnetic order, with its orbitals, has less symmetry than the given structure, and so adds to any difference between polarisations. Domains, or warmth, would average that part out.", "The onsets share the error of HSE06's gap. In our tests on 44 magnetic insulators of 3d metals, HSE06 missed the measured gap, mostly an edge of absorption, by 0.7 eV on average, and was usually too wide.", "The remaining notes are on the crystal's structure and ground state.", "Without a U, the gap in r²SCAN+rVV10 of a compound with moments on an open d shell can be several times too narrow.", "r²SCAN+rVV10 can choose the wrong magnetic order, or give one to a crystal that really has none."], "caution": "Some of these results are doubtful; see the notes after them.", "structure": {"cell": {"a": 7.082, "b": 6.057, "c": 8.599, "beta": 107.59}, "sites": [["Sr", "2e", 0.2387, 0.25, 0.4406], ["Y", "2e", 0.2404, 0.25, 0.9348], ["Mn", "2e", 0.7467, 0.25, 0.8164], ["Se", "2e", 0.9329, 0.25, 0.6232], ["Se", "2e", 0.9392, 0.25, 0.1011], ["Se", "4f", 0.4783, 0.5126, 0.7686]], "relaxed_in": "r²SCAN+rVV10", "starting_structure": "a calculated one from the Alexandria database"}, "values": {"refractive_index_at_long_wavelengths": 3.48, "electronic_permittivity": 13.3, "refractive_index_at_589_nm": 2.33, "refractive_index_at_589_nm_by_polarisation": {"along b": 1.07, "perpendicular to the ab plane": 2.81, "along a": 3.1}, "birefringence_at_long_wavelengths": 2.438, "birefringence_at_589_nm": 2.028, "abbe_number": null, "onset_of_direct_absorption_at_1_per_μm_eV": 0.97, "onset_above_band_gap_eV": 0.02, "onset_of_direct_absorption_at_10_per_μm_eV": 1.04, "direct_absorption_at_589_nm_per_μm": 18, "efficiency_of_an_ideal_solar_cell_0.5_μm_thick_by_direct_absorption_percent": 30.5}, "ground_state": {"method": "r²SCAN+rVV10", "program": "dft", "energy_above_hull_meV_per_atom": 102, "magnetic_order": "antiferromagnetic"}, "notes_on_the_results": {"notes": ["Every transition is moved up by 0.24 eV, which makes the least direct gap 0.95 eV, as in HSE06. That is also its band gap.", "The transition across r²SCAN+rVV10's least direct gap is forbidden or nearly so: its Kane energy 2|p|²/m is under 0.01 eV. The first transition at that point whose mean Kane energy is 1 eV or more lies 0.07 eV higher. But absorption is strong just above that gap, so the transition across the least direct gap doesn't describe the edge.", "Some polarisation reaches 1 per μm at 0.96 eV, and at 1.54 eV all of them do, a spread of 0.58 eV. The first polarisation lies nearly perpendicular to the ac plane and the last at 5° from c, 86° apart.", "Up to 8 eV, the mean ε₂, smoothed by 0.1 eV, has peaks of 28 at 1.2 eV and 7.6 at 6.0 eV.", "Light of 589 nm lies above the direct gap, so the index there is the real part of a complex one, which we haven't tested and which can change fast with the wavelength. The mean index rises by 0.3115 from 656 to 486 nm, for an Abbe number of 4.3, which doesn't count, since the crystal absorbs at or near those wavelengths.", "The mean indices, the absorption, its onsets and the efficiency are from n and k averaged over the three principal polarisations, whose permittivities are the eigenvalues of the complex tensor. The electronic permittivity is the mean of those eigenvalues in the static limit, and so needn't be the mean index squared. At 589 nm the three polarisations have indices of 1.07, 2.82 and 3.10, and coefficients 4πk/λ of 46, 2.8 and 4.7 per μm. The onsets that are given for single polarisations are for linear ones, which needn't be these. Where the polarisations differ much, a real film or powder can be far from their mean, depending on its grains' size and orientation. Strong transitions at lower photon energies push at least one polarisation's ε₁ near or below zero there. Local fields and those transitions' lifetimes would move and weaken that resonance, so the values at this wavelength are only rough.", "Sunlight (AM1.5G) offers 50.9 mA/cm² above the band gap of 0.95 eV, of which a film 500 nm thick on a mirror, with no reflection at its front, absorbs 50.0. With only the radiative loss of a perfect absorber with that gap, a film's efficiency would be 30.5%.", "The remaining notes are on the crystal's structure and ground state.", "In its magnetic order, a distortion shifts atoms by up to 0.02 Å, which is averaged out in the structure that is given."]}, "run_times": {"this_property": ["HSE06 single point with band energies (28 atoms, 12 k-points, bands at 8 k-points, spin-polarised): 1.7 min on 32 vCPUs (AMD EPYC).", "PBEsol+U single point (28 atoms, 4 k-points, spin-polarised): 23 s on 4 vCPUs (AMD EPYC).", "HSE06 single point (28 atoms, 12 k-points, spin-polarised): 57 s on 32 vCPUs (AMD EPYC).", "r²SCAN+rVV10 single point with independent-particle optics (28 atoms, 60 k-points, 388 bands, k·p interpolation between the k-points, spin-polarised): 5.4 min on 16 vCPUs (AMD EPYC).", "r²SCAN+rVV10 single point with independent-particle optics (28 atoms, 60 k-points, 1 k-point for the optics, 102 empty bands, spin-polarised): 3.2 min on 16 vCPUs (AMD EPYC).", "Together these used 3.8 vCPU-hours."]}}